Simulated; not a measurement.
{"formula": "Pb3Bi(PO4)3", "space_group": "Cc", "property": "cell", "units": {"volume": "Å³ per atom", "a": "Å", "b": "Å", "c": "Å", "β": "degrees"}, "notes": ["A calculated cell leaves out zero-point and thermal expansion, unless its method names them.", "The starting structure is a calculated one from the Materials Project, with 38 atoms in the primitive cell.", "The real crystal is cubic, with Pb and Bi mixed on one site. This is an ordered model of it.", "A method without structure_from relaxed the crystal itself. Its time sums all of its runs on this crystal, with any search of magnetic orders. A method with structure_from starts from that ground state, whose runs its time leaves out, and so does one with relaxed_again_from, which then relaxes the crystal by its own method. Runs on elements and free atoms, which many crystals share, are mostly left out too. Machines differ, so like runs' times can differ severalfold. K-points are counted before symmetry."], "calculated": {"the local density approximation": [{"method": "LDA", "program": "our DFT code", "values": {"volume": 14.15, "a": 10.255, "b": 14.479, "c": 8.872, "β": 125.25}, "vCPU_hours": 0.8, "longest_run": "Our DFT code, LDA single point (38 atoms, 3×3×3 k-mesh, spin-polarised): 38 s on 16 vCPUs (Intel Xeon)"}], "GGAs": [{"method": "AM05", "program": "VASP 6.6.1", "values": {"volume": 15.1, "a": 10.481, "b": 14.799, "c": 9.062, "β": 125.27}}, {"method": "BLYP", "program": "our DFT code", "values": {"volume": 16.28, "a": 10.747, "b": 15.181, "c": 9.29, "β": 125.31}, "vCPU_hours": 1.1, "longest_run": "Our DFT code, BLYP single point with band energies (38 atoms, 3×3×3 k-mesh, bands at 45 k-points): 57 s on 16 vCPUs (Intel Xeon)"}, {"method": "PBE", "program": "VASP 6.6.1", "values": {"volume": 15.58, "a": 10.591, "b": 14.955, "c": 9.157, "β": 125.28}}, {"method": "PBE", "program": "our DFT code", "values": {"volume": 15.59, "a": 10.594, "b": 14.957, "c": 9.159, "β": 125.27}, "vCPU_hours": 1.3, "longest_run": "Our DFT code, PBE single point with band energies (38 atoms, 3×3×3 k-mesh, bands at 63 k-points): 1.8 min on 16 vCPUs (AMD EPYC)"}, {"method": "PBEsol", "program": "our DFT code", "values": {"volume": 14.77, "a": 10.403, "b": 14.686, "c": 8.998, "β": 125.25}, "vCPU_hours": 0.73, "longest_run": "Our DFT code, PBEsol single point with band energies (38 atoms, 3×3×3 k-mesh, bands at 49 k-points): 50 s on 16 vCPUs (Intel Xeon)"}, {"method": "PBEsol", "program": "VASP 6.6.1", "values": {"volume": 14.78, "a": 10.404, "b": 14.69, "c": 8.998, "β": 125.24}}, {"method": "revPBE", "program": "our DFT code", "values": {"volume": 16.21, "a": 10.735, "b": 15.156, "c": 9.277, "β": 125.3}, "vCPU_hours": 1.1, "longest_run": "Our DFT code, revPBE single point with band energies (38 atoms, 3×3×3 k-mesh, bands at 45 k-points): 59 s on 16 vCPUs (Intel Xeon)"}, {"method": "RPBE", "program": "our DFT code", "values": {"volume": 16.42, "a": 10.783, "b": 15.225, "c": 9.317, "β": 125.31}, "vCPU_hours": 1.4, "longest_run": "Our DFT code, RPBE single point with band energies (38 atoms, 3×3×3 k-mesh, bands at 61 k-points): 89 s on 16 vCPUs (Intel Xeon)"}], "GGAs with dispersion forces": [{"method": "BEEF-vdW", "program": "VASP 6.6.1", "values": {"volume": 15.74, "a": 10.626, "b": 15.005, "c": 9.186, "β": 125.25}}, {"method": "optB86b-vdW", "program": "VASP 6.6.1", "values": {"volume": 14.82, "a": 10.413, "b": 14.69, "c": 9.01, "β": 125.18}}, {"method": "optB88-vdW", "program": "VASP 6.6.1", "values": {"volume": 14.99, "a": 10.451, "b": 14.747, "c": 9.043, "β": 125.19}}, {"method": "PBE+D3", "program": "our DFT code", "values": {"volume": 14.97, "a": 10.448, "b": 14.744, "c": 9.04, "β": 125.22}, "vCPU_hours": 1.1, "longest_run": "Our DFT code, PBE+D3 single point with band energies (38 atoms, 3×3×3 k-mesh, bands at 49 k-points): 90 s on 16 vCPUs (AMD EPYC)"}, {"method": "rev-vdW-DF2", "program": "VASP 6.6.1", "values": {"volume": 14.93, "a": 10.44, "b": 14.731, "c": 9.033, "β": 125.21}}, {"method": "revPBE+D3", "program": "our DFT code", "caution": "Some of these results are doubtful; see the notes after them.", "values": {"volume": 14.89, "a": 10.427, "b": 14.706, "c": 9.023, "β": 125.1}, "vCPU_hours": 1.2, "longest_run": "Our DFT code, revPBE+D3 single point with band energies (38 atoms, 3×3×3 k-mesh, bands at 52 k-points): 72 s on 16 vCPUs (Intel Xeon)", "notes_on_the_results": {"notes": ["Its relaxation moved far from the starting structure, so its bonding may differ from the real crystal's."]}}, {"method": "rVV10", "program": "VASP 6.6.1", "values": {"volume": 15.17, "a": 10.492, "b": 14.802, "c": 9.083, "β": 125.17}}, {"method": "vdW-DF-cx", "program": "VASP 6.6.1", "values": {"volume": 14.68, "a": 10.38, "b": 14.643, "c": 8.981, "β": 125.19}}, {"method": "vdW-DF2", "program": "VASP 6.6.1", "values": {"volume": 16.07, "a": 10.696, "b": 15.108, "c": 9.253, "β": 125.25}}, {"method": "vdW-DF3-opt2", "program": "VASP 6.6.1", "values": {"volume": 14.85, "a": 10.421, "b": 14.703, "c": 9.016, "β": 125.22}}], "meta-GGAs": [{"method": "LAK", "program": "VASP 6.6.1", "values": {"volume": 15.29, "a": 10.525, "b": 14.855, "c": 9.102, "β": 125.25}}, {"method": "MS2", "program": "VASP 6.6.1", "values": {"volume": 14.74, "a": 10.395, "b": 14.675, "c": 8.991, "β": 125.25}}, {"method": "revTPSS", "program": "VASP 6.6.1", "values": {"volume": 14.96, "a": 10.449, "b": 14.748, "c": 9.037, "β": 125.26}}, {"method": "r²SCAN", "program": "our DFT code", "values": {"volume": 14.87, "a": 10.427, "b": 14.722, "c": 9.016, "β": 125.27}, "vCPU_hours": 1.5, "longest_run": "Our DFT code, r²SCAN single point with band energies (38 atoms, 3×3×3 k-mesh, bands at 53 k-points): 96 s on 16 vCPUs (Intel Xeon)"}, {"method": "r²SCAN", "program": "VASP 6.6.1", "values": {"volume": 14.86, "a": 10.425, "b": 14.717, "c": 9.014, "β": 125.26}}, {"method": "r²SCAN", "program": "ABINIT 10.8.3", "values": {"volume": 14.89, "a": 10.432, "b": 14.728, "c": 9.02, "β": 125.26}}, {"method": "r²SCAN+D3", "program": "our DFT code", "values": {"volume": 14.62, "a": 10.368, "b": 14.639, "c": 8.966, "β": 125.25}, "vCPU_hours": 1.0, "longest_run": "Our DFT code, r²SCAN+D3 single point with band energies (38 atoms, 3×3×3 k-mesh, bands at 49 k-points): 83 s on 16 vCPUs (Intel Xeon)"}, {"method": "r²SCAN+D4", "program": "our DFT code", "values": {"volume": 14.85, "a": 10.425, "b": 14.713, "c": 9.007, "β": 125.24}, "vCPU_hours": 0.97, "longest_run": "Our DFT code, r²SCAN+D4 single point (38 atoms, 3×3×3 k-mesh, spin-polarised): 53 s on 16 vCPUs (Intel Xeon)"}, {"method": "r²SCAN+rVV10", "program": "our DFT code", "values": {"volume": 14.55, "a": 10.351, "b": 14.616, "c": 8.952, "β": 125.25}, "vCPU_hours": 1.1, "longest_run": "Our DFT code, r²SCAN+rVV10 single point with band energies (38 atoms, 3×3×3 k-mesh, bands at 49 k-points): 59 s on 16 vCPUs (Intel Xeon)"}, {"method": "SCAN", "program": "VASP 6.6.1", "values": {"volume": 14.73, "a": 10.388, "b": 14.665, "c": 8.992, "β": 125.22}}], "hybrid functionals": [{"method": "B3LYP", "program": "our DFT code", "values": {"volume": 15.73, "a": 10.628, "b": 15.005, "c": 9.186, "β": 125.29}, "vCPU_hours": 2.7, "longest_run": "Our DFT code, B3LYP relaxation (38 atoms, 8 k-points, 7 steps): 3.0 min on 16 vCPUs (Intel Xeon)"}, {"method": "HSE06", "program": "our DFT code", "values": {"volume": 15.17, "a": 10.5, "b": 14.819, "c": 9.076, "β": 125.27}, "vCPU_hours": 3.4, "longest_run": "Our DFT code, HSE06 relaxation (38 atoms, 8 k-points, 6 steps): 4.3 min on 16 vCPUs (AMD EPYC)"}, {"method": "HSE06", "program": "VASP 6.6.1", "values": {"volume": 15.15, "a": 10.495, "b": 14.817, "c": 9.073, "β": 125.3}}, {"method": "HSE06+D3", "program": "our DFT code", "values": {"volume": 14.52, "a": 10.345, "b": 14.601, "c": 8.945, "β": 125.25}, "vCPU_hours": 2.1, "longest_run": "Our DFT code, HSE06 single point with band energies (38 atoms, 16 k-points, bands at 3 k-points): 2.0 min on 16 vCPUs (AMD EPYC)"}, {"method": "HSEsol", "program": "our DFT code", "values": {"volume": 14.58, "a": 10.359, "b": 14.623, "c": 8.96, "β": 125.25}, "vCPU_hours": 7.1, "longest_run": "Our DFT code, HSEsol relaxation (38 atoms, 8 k-points, 8 steps): 19 min on 16 vCPUs (AMD EPYC)"}, {"method": "PBE0", "program": "our DFT code", "values": {"volume": 15.14, "a": 10.492, "b": 14.808, "c": 9.069, "β": 125.27}, "vCPU_hours": 2.4, "longest_run": "Our DFT code, PBE0 relaxation (38 atoms, 8 k-points, 7 steps): 3.0 min on 16 vCPUs (Intel Xeon)"}, {"method": "r²SCAN0", "program": "our DFT code", "values": {"volume": 14.72, "a": 10.392, "b": 14.671, "c": 8.985, "β": 125.27}, "vCPU_hours": 3.0, "longest_run": "Our DFT code, r²SCAN0 relaxation (38 atoms, 8 k-points, 8 steps): 5.3 min on 16 vCPUs (AMD EPYC)"}, {"method": "r²SCANh", "program": "our DFT code", "values": {"volume": 14.8, "a": 10.412, "b": 14.701, "c": 9.003, "β": 125.27}, "vCPU_hours": 2.1, "longest_run": "Our DFT code, r²SCANh relaxation (38 atoms, 8 k-points, 7 steps): 2.5 min on 16 vCPUs (Intel Xeon)"}]}, "without_a_value": [{"methods": ["r²SCAN-L in VASP"], "why": "Our set-up doesn't run it."}, {"methods": ["OFR2 in VASP"], "why": "Our set-up doesn't run it."}]}